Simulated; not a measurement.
{"formula": "KNaTiBr6", "space_group": "P312", "property": "effective masses", "method": {"name": "r²SCAN+rVV10 without spin–orbit coupling or phonons, as the bare bands' conductivity masses, averaged over each edge's carriers at 300 K", "program": "The DFT code and BoltzTraP2 26.3.1"}, "notes": ["A carrier's mass is the harmonic mean over directions.", "The distance to the next band is the least at one k-point, among the states within 0.1 eV of the edge.", "Coordinates of k are in the reciprocal axes of the conventional cell.", "The remaining notes are on the crystal's structure and ground state.", "The gap of a halide in r²SCAN+rVV10 is typically 25 to 35% too narrow, by our tests."], "caution": "Some of these results are doubtful; see the notes after them.", "values": {"electron_mass_mₑ": 8.4, "electron_masses_by_direction_mₑ": {"in the ab plane": 8.7, "along c": 7.9}, "electron_density_of_states_mass_mₑ": 9.4, "effective_density_of_conduction_states_at_300_K_per_cm3": 7.3e+20, "conduction_bottom_at": "Γ", "distance_to_the_next_conduction_band_eV": 0.0, "hole_mass_mₑ": 10, "hole_masses_by_direction_mₑ": {"in the ab plane": 30, "along c": 4.5}, "hole_density_of_states_mass_mₑ": 17, "effective_density_of_valence_states_at_300_K_per_cm3": 1.7e+21, "valence_top_at": "near k = (0.22, 0.11, 0)", "distance_to_the_next_valence_band_eV": 0.0}, "structure": {"cell": {"a": 7.142, "c": 6.602}, "sites": [["K", "1a", 0, 0, 0], ["Na", "1d", "1/3", "2/3", 0.5], ["Ti", "1f", "2/3", "1/3", 0.5], ["Br", "6l", 0.3889, 0.0398, 0.7229]], "relaxed_in": "r²SCAN+rVV10", "starting_structure": "a calculated one from the Alexandria database"}, "ground_state": {"method": "r²SCAN+rVV10", "program": "dft", "energy_above_hull_meV_per_atom": 50, "magnetic_order": "none"}, "notes_on_the_results": {"notes": ["HSE06 puts the valence top near k = (0.25, 0, 0), so the holes' masses may differ from these."], "on_the_method": {"known_error": "We have no test on bands as narrow as its electrons' and holes', whose masses depend strongly on the functional, and whose real carriers often hop as small polarons."}}, "run_times": {"this_property": ["r²SCAN+rVV10 single point with band energies, 2 runs (9 atoms, 4×4×4 k-mesh): 13 s (bands at 1 k-point) and 20 s (bands at 37 k-points) on 4 vCPUs (Intel Xeon).", "r²SCAN+rVV10 single point with band energies, 4 runs (9 atoms, 4×4×4 k-mesh): from 14 s (bands at 191 k-points) to 26 s (bands at 320 k-points) on 16 vCPUs (Intel Xeon), summing to 79 s.", "BoltzTraP2, band interpolation and Boltzmann transport (9 atoms, 9 bands, 280 irreducible k-points): 6 s on 4 vCPUs (AMD EPYC).", "Together these used 24 vCPU-minutes."]}}